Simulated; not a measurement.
{"film": "amorphous Sn–Zn oxide (Sn:Zn = 1:2)", "defect": "one added H", "series": "Added H atoms in amorphous Sn–Zn oxide (Sn:Zn = 1:2), from site to site", "method": "Plane-wave PAW DFT in our DFT code, at the one k-point (¼, ¼, ¼) and at the film's own fixed lattice. r²SCAN found the structures, with the middle of a smooth cutoff at 330 eV in the searches and then at 540 eV. HSE06, DD-PBE0 and HISS are single points at those structures, at 510 eV. DD-PBE0 has 1/ε∞ = 0.269 of exact exchange, by the film's calculated ε∞, and HISS is a double range-separated hybrid. An even number of electrons was relaxed without spin, and then tested for a lower magnetic state in r²SCAN, but in the hybrids only at saddles with a narrow gap. \"HSE06, relaxed\" is no single point, but has each structure converged again in HSE06. At each charge DFT relaxed starting structures about the site, and for a full shell that stayed there a learned potential proposed more. The lowest form at the site was taken, which needn't be the lowest in the cell. Where hops were searched, it then settled, step by step, into any lower minimum that it reaches with its electrons kept, either over less than 0.2 eV or, if that minimum is no hop away, by a way no higher than its lowest hop. Values are for the settled form unless they say otherwise. H was searched throughout one sphere, of radius 3.5 Å about an O, so its forms lie at different places. At +1 it's a hydroxyl. At −1 it was searched as H⁻ on metal, and separately as a hydroxyl beside two electrons that metals trap within 4.2 Å of the H, and a level takes the lower of those in each method unless it says otherwise. That second search mostly began by drawing two metals together as the O between them made way, or by making room for a lone pair on any Sn, Sb or Ge. It had no learned potential, hops or settling, so how fast its form arises is unknown, and charge 0 wasn't started from it. A formation energy has the Fermi level at the conduction edge, counts O from ½O₂ and H from ½H₂ at rest, and has Kumagai and Oba's correction for a charge's images. A level (q/q′) is the Fermi level at which those charges tie. Levels are counted from the same method's conduction edge in the perfect cell, with its atoms at rest, so a negative one is in the gap and a positive one in the band. That edge is at Γ, from a 2×2×2 mesh. Electrons that spread over more than a quarter of the atoms are the band's, and give no value. Atoms' shares and charges, lengths and harmonic wavenumbers are r²SCAN's. A free energy adds the ideal gas and three modes for each atom that comes or goes, and no other change in the film's vibrations or edges. To see whether the glass itself had relaxed, each full shell's form was undone, with any missing O put back in the best of up to 25 holes. A form one hop away wasn't, and may include such a gain. It's the end of one of the lowest few hops, and others may end lower. A metal counts as bonded to O and to H within 2.6 and 2.35 Å for Sn and 2.5 and 2.25 Å for Zn. A bond to O is broken or made if it passes that by 0.15 Å on both sides. Coordinates are in Å from the O, the vacant site, the H or the middle of two H.", "film's_making": "The film is modelled by 6 cubic and periodic cells of 154 atoms, with no surface and no hydrogen of their own. They're fully oxidised (Sn at +4, Zn at +2), so no cation dopes them, and they have no carriers. A learned potential cooled each from a melt, at 30 K/ps from 1,900 to 700 K, at no pressure. Its cations began mixed at random, and cells so small can't show whether they would separate. 1 more of this film's cells was dropped for beginning to crystallise. r²SCAN relaxed the cells to zero pressure, though a cube keeps a shear stress, mostly of 1 to 2 GPa, and aged them: it put a vacancy (neutral, and +2) or a proton at each O, or a hydride beside each metal atom, relaxed, undid that and relaxed again, and kept forms that were over 0.04 eV lower with no O–O or metal–metal bond. A wider search can still find lower ones. A sputtered or ALD film isn't made so, and its structure may differ.", "known_errors": "A random sample of defects was repeated, across some tens of amorphous oxides of In or Sn with various other cations. At the same structures, 34 r²SCAN levels differed in VASP by 0.03 eV, and 70 formation energies by 0.05 (root mean squares; 2 and 4% of the gap). From each method's conduction edge, 136 levels lay on average 0.53 eV higher in r²SCAN than in the RPA with G₀W₀'s edge, and 0.38 higher in HSE06 (20 and 14% of G₀W₀'s gap). DD-PBE0's and HISS's differed from the RPA's by 2 and 4% of it (root mean squares), though their gaps are 19 and 23% wider. None of those was a one-electron level, or that of a hydroxyl's own search. At 16 sites in ten oxides with other cations than In, Ga and Zn, about 50% more starts were added to r²SCAN's search for a hydroxyl at −1. Fourteen kept their energy within 0.05 eV. One came out 0.09 eV higher, and one 0.74 lower, which lowers its level by about a third of r²SCAN's gap. The following tests are of the same methods in amorphous In–Ga–Zn oxides. At 34 sites r²SCAN's search was repeated with twice the effort and another seed. Of their 60 forms, 49 kept their energy within 0.05 eV. Seven came out lower, by up to 0.4 eV (about 30% of r²SCAN's gap), and four higher, by up to 0.75. Forms in five compositions were relaxed again in cells eight times as large, in r²SCAN at the lower cutoff and with no new search. Some bare vacancies then gave their electrons to the band, and fell by 0.4 to 1.5 eV (30% of r²SCAN's gap or more), so the small cell can hold forms that a film wouldn't. They were all three neutral ones whose filled level lay within 0.3 eV of the conduction edge, three of 13 from there to 0.7, and seven of nine at +1 within 0.6, but none of 13 deeper forms. With electrons kept at the defect, 39 levels moved by 0.05 eV (root mean square; 4% of that gap), and 81 formation energies by 0.06, but 20 others, in which more than five atoms move over 0.5 Å, by 0.18 (15%). Those tests were made before the hydroxyl was searched at −1. With about twice the starts its energy stayed within 0.05 eV at 17 of 24 sites, fell at six, by up to 0.3 eV (about 25% of r²SCAN's gap), and rose at one, by 0.4. A site then also starts from the whole cell's other minima, which lowered about one in eight, by a median of 0.3 eV and up to 1.2. Others may be missed by as much. In cells eight times as large, 20 forms with two electrons trapped beside one H were relaxed again too. Five of the nine whose filled level lay over r²SCAN's conduction edge or within 0.3 eV of it gave them to the band, but none of 11 deeper ones. With their electrons kept, their levels moved by 0.05 eV (root mean square; 3% of r²SCAN's gap). With the hydroxyl, 13 r²SCAN levels differed in VASP by 0.02 eV (2% of the gap), and 11 lay on average 0.57 eV over the RPA's, HSE06's 0.36 over, DD-PBE0's 0.04 under and HISS's 0.06 over (19, 12, 1 and 2% of G₀W₀'s gap). The correction for images puts its whole charge at the H, which by a model of two point charges lowers its level by about 0.02 eV.", "lab_check": "Nothing that this method gives for defects in this film has been checked against measurements. Against six measured amorphous oxides with Sn or Mg, HSE06's gaps were on average 31% too narrow, and HISS's and DD-PBE0's 12 and 15% off (root mean squares). What follows is of the same method in oxides of In, Ga and Zn alone. We found no measured thermodynamic level or formation energy of this defect in an amorphous film, so those and their trends with composition are unchecked. r²SCAN and HSE06 make H a shallow donor in crystalline ZnO, In₂O₃ and β-Ga₂O₃, as H or muonium is observed to be, while DD-PBE0 and HISS put its (+1/−1) level 0.3 eV under β-Ga₂O₃'s conduction edge. In dense amorphous InGaZnO₄ each method makes the lowest H⁺ stabler than the lowest H⁻ up to the conduction edge, in all eight cells, and in HSE06 no neutral atom was stable at any of 58 sites, as measured carriers and muons imply. A hydroxyl beside two trapped electrons, which was searched after that check, is stabler than the cell's lowest H⁺ at the edge in one of them in DD-PBE0 and HISS, and in none in r²SCAN or HSE06. With no bar set, H⁻'s filled level there (at the 50 or so sites where it stood out from the valence band) was on average 27% shallower in HSE06 than a measured state that grows with H but may be OH's, and 3 to 6% deeper in HISS and DD-PBE0. Five of hydrogen's harmonic wavenumbers in crystalline ZnO and In₂O₃ were 5.3% from measured ones in r²SCAN (root mean square, with the stretches' anharmonicity taken out), which just misses our bar of 5%. HSE06's gap of amorphous InGaZnO₄ is 21% under measured ones, and DD-PBE0's and HISS's are 8 to 9% over.", "cell": {"atoms": "Sn22 Zn44 O88", "side_Å": 12.36, "film's_density_g/cm³": 5.98}, "site": "cell 1, site 134, an O that was chosen at random, apart from its cell's others", "cell's_gap_eV": {"r²SCAN": 1.38, "HSE06": 2.49, "DD-PBE0": 3.38, "HISS": 3.44, "HSE06, relaxed": 2.54}, "calculated_static_permittivity_in_the_correction": 14.5, "charges": [{"charge": "+1", "starting_structures": "55, of which 11 went to another place or bonding", "hydrogen_is": "a hydroxyl", "hydrogen": [{"nearest_O_Å": 0.97, "next_O_Å": 2.35, "between_those_O_Å": 2.8, "nearest_O's_metals": "Zn at 2.01 Å (5 O), Sn at 2.14 Å (6 O), Zn at 2.26 Å (5 O)", "Bader_charge_e": 0.58}], "from_the_chosen_site_Å": 2.97, "film's_change": {"furthest_move": "Zn by 0.71 Å", "move_over_0.5_Å": "2 Zn and 1 O", "bonds_broken": "3 Zn–O", "bonds_made": "2 Zn–O"}, "atoms_within_3.5_Å_xyz": "H 0.00 0.00 0.00; O -0.11 -0.20 -0.94; Zn 1.78 0.17 -1.49; O -2.06 0.80 0.81; Sn -2.16 0.37 -1.21; Zn -0.38 -2.44 -0.95; O 2.11 1.08 1.28; O 0.36 -2.62 0.83; Zn -1.74 -0.22 2.30; O 2.63 -1.27 -0.32; O -2.29 -1.68 -1.10; O 1.70 2.12 -1.41; O -0.04 3.03 0.73; Zn 1.16 0.93 2.90; Zn -1.51 2.40 1.91", "H's_wavenumbers_cm⁻¹": [3685, 948, 620], "formation_energy_eV": {"r²SCAN": -0.67, "HSE06": -0.42, "DD-PBE0": -0.05, "HISS": -0.06, "HSE06, relaxed": -0.38}, "of_which_the_images'_correction_in_r²SCAN_eV": 0.1, "to_add_for_a_free_energy_eV": {"for its H, against 0.05 bar of H₂": {"100 °C": 0.44}}}, {"charge": "0", "searched_without": "any start from the hydroxyl beside trapped electrons, which with one electron may be a form too, and the lowest", "starting_structures": "2, of which 1 trapped their charge elsewhere in the film and 1 gave electrons to the conduction band", "no_form": "r²SCAN found none here, and the hybrids weren't tried."}, {"charge": "−1", "searched_as": "H⁻ on metal", "starting_structures": "45, of which 7 gave electrons to the conduction band", "hydrogen_is": "H on metal", "hydrogen": [{"nearest_O_Å": 2.521, "its_metals": "Zn at 1.65 Å (3 O), Zn at 1.71 Å (3 O)", "Bader_charge_e": -0.43}], "from_the_chosen_site_Å": 3.09, "film's_change": {"furthest_move": "Zn by 1.17 Å", "move_over_0.5_Å": "2 Zn and 1 O", "bonds_broken": "3 Zn–O", "bonds_made": "1 Sn–O and 2 Zn–O"}, "atoms_within_3.5_Å_xyz": "H 0.00 0.00 0.00; Zn 0.33 -1.45 0.70; Zn 0.06 1.66 0.40; O -0.81 -1.54 -1.82; O 1.38 1.58 1.82; O 1.00 2.27 -1.28; O 0.19 -1.04 2.63; Zn -2.79 0.99 -0.27; O -1.74 2.31 0.84; O -2.90 -0.57 0.70; Zn -2.16 -2.11 -0.56; O 1.37 -2.75 -0.37; O -1.28 -2.61 1.12; O 1.45 -0.15 -2.78; Zn 2.69 1.38 -0.93; Sn 1.13 -2.08 -2.26; O 3.27 -0.24 0.08; Sn -1.97 -1.15 2.58", "H's_wavenumbers_cm⁻¹": [1664, 919, 479], "highest_filled_Kohn–Sham_level_with_over_8%_on_H,_where_near_or_over_the_valence_edge_eV": {"HISS": -3.27}, "formation_energy_eV": {"r²SCAN": 0.42, "HSE06": 0.38, "DD-PBE0": 0.01, "HISS": 0.12, "HSE06, relaxed": 0.32}, "of_which_the_images'_correction_in_r²SCAN_eV": 0.1, "to_add_for_a_free_energy_eV": {"for its H, against 0.05 bar of H₂": {"100 °C": 0.3}}}, {"charge": "−1", "searched_as": "a hydroxyl beside two trapped electrons", "starting_structures": "122, of which 9 went to another place or bonding, 38 gave electrons to the conduction band and 6 trapped their charge elsewhere in the film", "hydrogen_is": "a hydroxyl", "hydrogen": [{"nearest_O_Å": 0.982, "next_O_Å": 1.73, "between_those_O_Å": 2.51, "nearest_O's_metals": "Zn at 1.96 Å (3 O), Zn at 2.01 Å (4 O), Zn at 2.23 Å (4 O)", "Bader_charge_e": 0.62}], "trapped_electrons": {"of_the_highest_filled_level": "Sn with 3 O has 11% (and gains 0.93 e), Zn with 3 O has 7% (and gains 0.22 e)", "closest_of_those_metals": "Sn–Zn at 2.59 Å, against 3.37 in the perfect film"}, "from_the_chosen_site_Å": 2.48, "film's_change": {"furthest_move": "O by 2.87 Å", "move_over_0.5_Å": "5 O, 1 Sn and 5 Zn", "bonds_broken": "2 Sn–O and 8 Zn–O", "bonds_made": "1 Sn–O and 7 Zn–O"}, "atoms_within_3.5_Å_xyz": "H 0.00 0.00 0.00; O 0.02 0.26 0.95; O -0.42 -1.46 -0.83; Zn 0.69 -1.45 1.75; O 1.89 0.16 -1.58; Zn -2.09 0.97 0.89; Zn 0.42 2.07 1.60; Sn 1.55 -1.87 -1.25; Zn -1.76 -2.08 0.49; Zn -1.11 -0.85 -2.51; O -0.91 1.11 -2.63; O 1.76 -2.62 0.62; O -2.53 -0.54 1.90; Zn 3.03 1.43 0.09; Zn 0.91 1.62 -2.89; O -0.90 -2.59 2.15; O -2.75 2.11 -0.46", "H's_wavenumbers_cm⁻¹": [3384, 1071, 669], "trapped_electrons'_Kohn–Sham_level_eV": {"r²SCAN": -1.19, "HSE06": -2.07, "DD-PBE0": -2.91, "HISS": -2.81}, "formation_energy_eV": {"r²SCAN": 0.27, "HSE06": 0.13, "DD-PBE0": -0.23, "HISS": -0.14}, "of_which_the_images'_correction_in_r²SCAN_eV": 0.03, "relaxed_at_+1,_in_r²SCAN_at_the_lower_cutoff": {"over_the_form_given_at_+1_eV": 1.41, "film's_furthest_atom_from_its_first_place_Å": 2.08}}], "level_(+1/−1)_from_the_conduction_edge_eV": {"r²SCAN": 0.47, "HSE06": 0.28, "DD-PBE0": -0.09, "HISS": -0.04}, "that_level_with_each_form_at_−1_eV": {"searched as H⁻ on metal": {"r²SCAN": 0.55, "HSE06": 0.4, "DD-PBE0": 0.03, "HISS": 0.09, "HSE06, relaxed": 0.35}, "searched as a hydroxyl beside two trapped electrons": {"r²SCAN": 0.47, "HSE06": 0.28, "DD-PBE0": -0.09, "HISS": -0.04}}, "stable_charge_at_the_conduction_edge,_before_any_hop": {"r²SCAN": "+1", "HSE06": "+1", "DD-PBE0": "−1", "HISS": "−1"}, "those_methods_agree_on_it": false, "repeats": [{"method": "Exact exchange with RPA correlation in our DFT code, on r²SCAN's orbitals, with a screening cutoff of 200 eV and at the same k-point and structures. The program warns of so coarse a mesh, but in one InGaZnO₄ cell a 2×2×2 one moved a level and two barriers by under 0.01 eV (about 1% of a barrier). The gap and the edge are G₀W₀'s, on r²SCAN, with a 2×2×2 mesh and a screening cutoff of 100 eV, and the images' correction is r²SCAN's.", "cell's_gap_eV": 2.91, "level_(+1/−1)_with_the_first_form_at_−1,_from_the_conduction_edge_eV": -0.04}], "notes": ["In the first form at −1, the film doesn't go back once the defect is undone, but in r²SCAN stays 0.13 eV over where it began.", "In the second form at −1, relaxing in HSE06 led to another structure, with a move of 0.5 Å, so that has no value.", "In the second form at −1, the film doesn't go back once the defect is undone, but in r²SCAN stays 2.01 eV over where it began."], "note_on_the_runs": "A run of rough relaxations has up to four, with the time of all and the steps of the longest.", "run_times": ["rough r²SCAN relaxations of a search, in our DFT code, 64 runs (154 to 155 atoms): 64 to 3,060 s each on 4 vCPUs (AMD EPYC, Intel Xeon).", "relaxations with a learned potential, and not DFT, 2 runs (155 atoms): 6 to 7 s each on one shared H100.", "r²SCAN relaxation and single point, in our DFT code, 6 runs (154 to 155 atoms): 152 to 514 s each on 8 vCPUs (AMD EPYC, Intel Xeon).", "single points in HSE06, DD-PBE0, HISS, with the search for lower states, in our DFT code, 4 runs (154 to 155 atoms): 37 to 45 s each on one H100.", "HSE06 relaxation and single point, in our DFT code, 4 runs (154 to 155 atoms): 21 to 33 s each on one H100.", "r²SCAN force constants by finite differences, in our DFT code, 3 runs (155 atoms): 180 to 966 s each on 8 vCPUs (AMD EPYC, Intel Xeon).", "the molecule H₂ in each method, in our DFT code (2 atoms): 237 s on 8 vCPUs (Intel Xeon).", "single point with r²SCAN, then GW, in our DFT code (154 atoms): 33 s on one H100.", "single point with r²SCAN, then the RPA, in our DFT code, 2 runs (155 atoms): 79 s each on one H100.", "single points in r²SCAN, HSE06, DD-PBE0, HISS, with the search for lower states, in our DFT code (154 atoms): 136 s on one H100.", "single points in HSE06, with the search for lower states, in our DFT code (154 atoms): 33 s on one H100."]}